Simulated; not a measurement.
{"formula": "ZnP2", "space_group": "P4_32_12", "property": "self-trapping of a carrier as a small polaron", "of": {"carrier": "electron"}, "method": {"name": "r²SCAN supercell at one k-point, searched from several distortions in PBEsol, with the carrier's self-interaction avoided by taking its energy from an orbital of the distorted, neutral cell and its forces from a run with a twentieth of it", "program": "VASP 6.6.1, with our DFT code for the permittivities", "known_error": "In 34 cases in oxides and halides, of which only three were free holes, it agreed with measurement on whether a carrier traps itself."}, "notes": ["A starting distortion around a single atom was calculated for Zn, and for no other element.", "The remaining notes are on the crystal's structure and ground state.", "The gap in r²SCAN is typically 20 to 30% too narrow, by our tests."], "values": {"trapping_energy_eV": 0.0}, "structure": {"cell": {"a": 5.059, "c": 18.432}, "sites": [["Zn", "8b", 0.1374, 0.3457, 0.1991], ["P", "8b", 0.0087, 0.0178, 0.374], ["P", "8b", 0.1808, 0.6967, 0.441]], "relaxed_in": "r²SCAN", "starting_structure": "a measured one from the Crystallography Open Database"}, "ground_state": {"method": "r²SCAN", "program": "our DFT code", "energy_above_hull_meV_per_atom": 0, "magnetic_order": "none"}, "notes_on_the_results": {"notes": ["The supercell has 96 atoms, and its images lie 10.1 Å apart. In that cell, at one mean-value k-point, away from Γ, VASP relaxed three starting distortions with PBEsol, in which none bound the electron, and then the likeliest of them with r²SCAN. In r²SCAN, at that k-point, the undistorted cell's lowest empty orbital is 78% on P and 22% on Zn, counting only what lies within spheres about the atoms, which would miss much of it if it is s-like.", "No self-trapped electron was found. From the likeliest starting structure it spread too far to count as localised in both functionals, even when the forces that it exerts on the atoms were artificially increased. So the trapping energy is given as 0. A large polaron, wider than the cell, isn't ruled out."]}, "run_times": {"this_property": ["Our DFT code, r²SCAN single point (24 atoms, 32 k-points): 16 s on 4 vCPUs (AMD EPYC).", "Our DFT code, r²SCAN DFPT Γ-point phonons, permittivity and Born charges with their ground state (24 atoms, 32 k-points, further k-points of its own for the field's response): 2.4 min on 16 vCPUs (AMD EPYC).", "pydefect, finite-size charge corrections, 2 runs: 2 to 4 s each on 4 vCPUs."]}}